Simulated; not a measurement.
{"title": "Ge₂H₆(g) → Ge₂H₅* + H*, at neighbouring atoms of two dimers in one row (bare Si and bare Si) on Si(001)-2×1", "sort": "dissociative adsorption", "process": "epitaxy on Si from the vapour, or its doping, pretreatment or contamination", "equation": "Ge₂H₆(g) → Ge₂H₅* + H*", "surface": "Si(001)-2×1: rows of dimers, eight to a cell. It is clean. The site is neighbouring atoms of two dimers in one row (Si and Si), which are bare. In the equation, * marks a group on the surface.", "molecules": ["digermane"], "series": [{"series": "dissociative adsorption, as the reaction changes (crystal: Si; face: (001)-2×1; cover of the other sites: none; at neighbouring atoms of two dimers in one row (bare Si and bare Si))", "what_changes": "the reaction", "here": "Ge₂H₆(g) → Ge₂H₅* + H*"}, {"series": "dissociative adsorption, as the site changes (reaction: Ge₂H₆(g) → Ge₂H₅* + H*; crystal: Si; face: (001)-2×1; cover of the other sites: none)", "what_changes": "the site", "here": "at neighbouring atoms of two dimers in one row (bare Si and bare Si)"}, {"series": "dissociative adsorption, as the crystal changes (reaction: Ge₂H₆(g) → Ge₂H₅* + H*; face: (001)-2×1; cover of the other sites: none; site: neighbouring atoms of two dimers in one row)", "what_changes": "the crystal", "here": "Si, at neighbouring atoms of two dimers in one row (bare Si and bare Si)"}, {"series": "dissociative adsorption, as the cover of the other sites changes (reaction: Ge₂H₆(g) → Ge₂H₅* + H*; crystal: Si; face: (001)-2×1; at neighbouring atoms of two dimers in one row (bare Si and bare Si))", "what_changes": "the cover of the other sites", "here": "none"}, {"series": "dissociative adsorption, as the site's atoms change (reaction: Ge₂H₆(g) → Ge₂H₅* + H*; crystal: Si; face: (001)-2×1; cover of the other sites: none; site: neighbouring atoms of two dimers in one row)", "what_changes": "the site's atoms", "here": "at neighbouring atoms of two dimers in one row (bare Si and bare Si)"}], "method": {"slab": "The slab has 7 atomic layers, and was built at the bulk's r²SCAN+rVV10 lattice constants. Its lowest two layers are held, as is the underside's ending of H. The top's reconstruction and cover were chosen, and weren't tested against others. For this record DFT relaxed all but the 64 held atoms of the slab's 144 (Si₁₁₂H₃₂), in a periodic cell of 15.37 by 15.37 Å at 90° (2.36 nm²) that is 27.5 Å high.", "dft": "Plane-wave PAW DFT in our DFT code, with a cutoff of 510 eV (around which the plane waves fade out), the single k-point (0.25, 0.25), Gaussian smearing of 0.02 eV and a dipole correction. Each gas is one molecule in a box, at the same cutoff. Structures were converged on r²SCAN+rVV10's own forces, to 0.03 eV/Å unless a doubt says otherwise, by our optimiser, in which a learned potential only chooses the next point. Each energy is then a single point with a search for lower electronic states, magnetic ones included. The values in HSE06-D3(BJ), rev-vdW-DF2 and RPBE are such single points on r²SCAN+rVV10's structures, and not those methods' own minima or saddles. RPBE has no dispersion term, so can put a state that dispersion binds, as it does a large adsorbed molecule, far too high.", "search": "Paths were searched with the potential PET-MAD (PET-MAD-S 1.6, learned from r²SCAN without spin), with D3(BJ) added. From 2 choices of reacting atoms it relaxed 112 poses with the bonds half made, tried to climb from 17 of them to saddles, and drove the bonds from 10 other starts, and found 5 paths, repeats included. 3 of the lowest paths were then tried in DFT. The record gives one that runs downhill from the gas if there is one, and otherwise the lowest, preferring those without side reactions. Each saddle has a negative curvature in DFT, and was followed down on both sides. A lower path, or another reaction altogether, may exist. Any barrier between the gas and the path's start wasn't searched for in DFT.", "zero_point_terms": "They are harmonic, from the vibrations of 15 atoms at and around the reacting bonds, with all the others held. Each is for r²SCAN+rVV10's own states, and needn't suit a method whose value is between others.", "warnings": "The optimiser's points go through the program's interface for dynamics, which can warn of a trajectory's energy whenever the search jumps to an unrelated structure. A real change of electronic state at a given structure shows against its single point, and is then listed as a doubt."}, "known_errors": ["This sort of step missed our check against measurements. Against 3 measured activation energies of hydrides' and HCl's sticking on Si(001) and Ge(001), with zero-point terms added and the lowest of our mechanisms for each, r²SCAN+rVV10 was off by 0.33 eV on average (98% of their mean size), and too low in each. On the same structures the error was 0.26 eV (77%) in HSE06-D3(BJ), 0.21 eV (62%) in rev-vdW-DF2, 0.19 eV (57%) in RPBE. An apparent activation energy of sticking is only a rough measure of the saddle's energy from the gas.", "In 94 random steps of this kind, a second search with two to four times the tries found a path more than 0.1 eV lower, or one with no barrier, in 6, where barriers averaged 1.0 eV. Six slower ones hadn't ended, and neither search can find a mechanism that wasn't among its routes.", "On our structures, mostly of non-metals, VASP's single points repeated 133 of r²SCAN+rVV10's barriers to 0.008 eV on average (1% of their mean size), and 159 reaction energies to 0.012 eV (1%). A finer k-mesh moved such values by under 0.01 eV on average (under 1%), and by 0.17 eV at most.", "Energies are electronic ones, extrapolated to no smearing, with no zero-point, thermal or entropy terms and no spin–orbit coupling. They hold for this slab and coverage, and the slab's size wasn't varied for this case."], "doubts": ["Some of these results are doubtful; see the notes after them."], "reacting_bonds": {"site_and_mechanism": "Ge₂H₅ goes to a surface Si atom and H to the other", "bonds_to_form": ["Ge146–Si11", "H147–Si15"], "bonds_to_break": ["Ge146–H147"]}, "outcome": "One saddle was found on the path.", "values": [{"quantity": "barrier", "definition": "The energy of the saddle less that of the adsorbed complex. The path itself starts 0.09 eV above the latter, and no barrier between those two was calculated.", "eV": {"r²SCAN+rVV10": 0.19, "HSE06-D3(BJ)": 0.29, "rev-vdW-DF2": 0.2, "RPBE": 0.14}, "agreement": "The slab's 3 methods with dispersion span 0.10 eV, or 53% of r²SCAN+rVV10's value.", "zero_point_term_to_add_eV": {"r²SCAN+rVV10": -0.05}}, {"quantity": "saddle's energy from the gas", "definition": "The energy of the saddle less that of the reactants apart. It's negative where the saddle lies below the gas's level.", "eV": {"r²SCAN+rVV10": -0.53, "HSE06-D3(BJ)": -0.63, "rev-vdW-DF2": -0.47, "RPBE": 0.2}, "agreement": "The slab's 3 methods with dispersion agree on the sign, and span 0.16 eV, or 30% of r²SCAN+rVV10's value. RPBE, without dispersion, has the opposite sign to r²SCAN+rVV10.", "zero_point_term_to_add_eV": {"r²SCAN+rVV10": -0.04}}, {"quantity": "reverse barrier", "definition": "The energy of the saddle less that of the path's end.", "eV": {"r²SCAN+rVV10": 1.93, "HSE06-D3(BJ)": 1.91, "rev-vdW-DF2": 1.77, "RPBE": 1.82}, "agreement": "The slab's 3 methods with dispersion span 0.16 eV, or 8% of r²SCAN+rVV10's value.", "zero_point_term_to_add_eV": {"r²SCAN+rVV10": -0.07}}, {"quantity": "largest rise", "definition": "Each method's own largest rise from one state to a later one, between the reactants and the products, among the states that it calculated. In r²SCAN+rVV10 it's from the adsorbed complex to the saddle.", "eV": {"r²SCAN+rVV10": 0.19, "HSE06-D3(BJ)": 0.29, "rev-vdW-DF2": 0.2, "RPBE": 0.2}, "agreement": "The slab's 3 methods with dispersion span 0.10 eV, or 53% of r²SCAN+rVV10's value.", "zero_point_term_to_add_eV": {"r²SCAN+rVV10": -0.05}}, {"quantity": "adsorption energy", "definition": "The energy of the adsorbed complex less that of the reactants apart. It's negative where the gas binds, before it reacts. Only places near the reacting sites were searched.", "eV": {"r²SCAN+rVV10": -0.71, "HSE06-D3(BJ)": -0.92, "rev-vdW-DF2": -0.67, "RPBE": 0.07}, "agreement": "The slab's 3 methods with dispersion agree on the sign, and span 0.25 eV, or 35% of r²SCAN+rVV10's value. RPBE, without dispersion, has the opposite sign to r²SCAN+rVV10.", "zero_point_term_to_add_eV": {"r²SCAN+rVV10": 0.01}}, {"quantity": "reaction energy", "definition": "The energy of the path's end less that of the reactants apart. It's negative where the step releases energy. The product is the minimum in which this path ends, and may not be the lowest.", "eV": {"r²SCAN+rVV10": -2.46, "HSE06-D3(BJ)": -2.54, "rev-vdW-DF2": -2.24, "RPBE": -1.61}, "agreement": "The slab's 3 methods with dispersion agree on the sign, and span 0.30 eV, or 12% of r²SCAN+rVV10's value. RPBE, without dispersion, has the same sign as r²SCAN+rVV10.", "zero_point_term_to_add_eV": {"r²SCAN+rVV10": 0.03}}, {"quantity": "reaction energy to the lowest product found", "definition": "The same equation's energy, to the lowest product of a separate search over sites and conformers, which a learned potential proposed and DFT relaxed. No path to that product was calculated. This case's series take this value. Its route or site, before it relaxed: Ge₂H₅ goes to a surface Si atom and H to the other. In it Si11 is bonded to Si23, Si27, Ge146 and Si12; Si15 is bonded to H147, Si27, Si31 and Si16; Ge146 is bonded to H149, H148, Si11 and Ge145; H147 is bonded to Si15. It's the lower of the two in r²SCAN+rVV10, but in RPBE the product of the plain reaction energy lies lower. It has unpaired, opposed spins, unlike the path's end.", "eV": {"r²SCAN+rVV10": -2.67, "HSE06-D3(BJ)": -2.74, "rev-vdW-DF2": -2.25, "RPBE": -1.54}, "agreement": "The slab's 3 methods with dispersion agree on the sign, and span 0.49 eV, or 18% of r²SCAN+rVV10's value. RPBE, without dispersion, has the same sign as r²SCAN+rVV10."}], "rate_constants": {"about": "log₁₀ of rates in s⁻¹ over one saddle at one site, by harmonic transition-state theory. Each takes its method's energies, and r²SCAN+rVV10's quantum vibrations of the atoms that the zero-point terms cover, with those under 50 cm⁻¹ raised to that. The spread is that of the methods with dispersion. It isn't the whole error, since tunnelling, other paths, anharmonic motion and the other atoms' entropy are left out. None is given where a barrier is too low for the theory, or from a molecule that the method binds by under 3kT. They haven't been checked against measurements, and aren't rates of growth or etching.", "tables": [{"of": "From the gas over the saddle. It's for a free site and an ideal gas at 1 Torr, and holds while adsorbed molecules mostly desorb again. None is given where they would mostly fill the site.", "rates": [{"celsius": 400, "log10_per_second": {"r²SCAN+rVV10": null, "HSE06-D3(BJ)": null, "rev-vdW-DF2": 4.2, "RPBE": -0.9}}, {"celsius": 600, "log10_per_second": {"r²SCAN+rVV10": 3.8, "HSE06-D3(BJ)": 4.4, "rev-vdW-DF2": 3.5, "RPBE": -0.4}, "spread_in_decades": 0.9}, {"celsius": 800, "log10_per_second": {"r²SCAN+rVV10": 3.3, "HSE06-D3(BJ)": 3.8, "rev-vdW-DF2": 3.1, "RPBE": -0.1}, "spread_in_decades": 0.7}, {"celsius": 1000, "log10_per_second": {"r²SCAN+rVV10": 3.0, "HSE06-D3(BJ)": 3.4, "rev-vdW-DF2": 2.8, "RPBE": 0.1}, "spread_in_decades": 0.6}]}, {"of": "From the adsorbed complex over the saddle. The molecule can desorb instead, so this doesn't rank gases by how readily they react.", "rates": [{"celsius": 400, "log10_per_second": {"r²SCAN+rVV10": 10.8, "HSE06-D3(BJ)": 10.0, "rev-vdW-DF2": 10.7, "RPBE": null}, "spread_in_decades": 0.8}, {"celsius": 600, "log10_per_second": {"r²SCAN+rVV10": 11.0, "HSE06-D3(BJ)": 10.4, "rev-vdW-DF2": 10.9, "RPBE": null}, "spread_in_decades": 0.6}, {"celsius": 800, "log10_per_second": {"r²SCAN+rVV10": 11.1, "HSE06-D3(BJ)": 10.7, "rev-vdW-DF2": 11.1, "RPBE": null}, "spread_in_decades": 0.4}, {"celsius": 1000, "log10_per_second": {"r²SCAN+rVV10": 11.2, "HSE06-D3(BJ)": 10.8, "rev-vdW-DF2": 11.2, "RPBE": null}, "spread_in_decades": 0.4}]}, {"of": "Backwards from the path's end over the saddle.", "rates": [{"celsius": 400, "log10_per_second": {"r²SCAN+rVV10": -1.3, "HSE06-D3(BJ)": -1.1, "rev-vdW-DF2": 0.0, "RPBE": -0.4}, "spread_in_decades": 1.3}, {"celsius": 600, "log10_per_second": {"r²SCAN+rVV10": 2.0, "HSE06-D3(BJ)": 2.1, "rev-vdW-DF2": 2.9, "RPBE": 2.6}, "spread_in_decades": 0.9}, {"celsius": 800, "log10_per_second": {"r²SCAN+rVV10": 4.0, "HSE06-D3(BJ)": 4.1, "rev-vdW-DF2": 4.8, "RPBE": 4.6}, "spread_in_decades": 0.8}, {"celsius": 1000, "log10_per_second": {"r²SCAN+rVV10": 5.4, "HSE06-D3(BJ)": 5.5, "rev-vdW-DF2": 6.1, "RPBE": 5.9}, "spread_in_decades": 0.7}]}]}, "notes": ["HSE06-D3(BJ)'s values are less sure, since the program warned of the surface before the step, the saddle, the path's end and the adsorbed complex (dispersion reference change)."], "states": {"about": "All of these are r²SCAN+rVV10's, unless a key names another method. An atom's number is its place in the cell, and a bonded neighbour is any atom within about 1.3 times the sum of the covalent radii, which at a saddle can be a mere contact. Energies count from the surface before the step, with any arriving gas far away. An imaginary wavenumber is from DFT's curvature along a direction that the optimiser's model gave, so its size is a lower limit. Stiff vibrations are the harmonic ones above 1300 cm⁻¹, of the atoms around the reacting bonds alone. Bader's charges are left out where their basins were doubtful, and on a slab with covalent bonds between like atoms, where their signs can mislead. Löwdin's are on another scale, and are too positive by the electrons that their orbitals miss, as their mean shows. A slab's gap and edges are those of the whole thin slab at its k-points, surface states and underside included, so they aren't the material's own. Those points omit Γ, so they can overstate even the slab's gap, and serve only to compare states. Where a molecule has no bound empty level, its LUMO is a state of its box. The dipole is the whole cell's, and is positive where its positive end is on top.", "in_order": [{"state": "the surface before the step", "is": "a minimum", "bonded_neighbours_Å": {"Si11": "Si12 2.34, Si23 2.39, Si27 2.39", "Si15": "Si27 2.33, Si31 2.33, Si16 2.34"}, "loewdin_charges_e": {"Si11": -0.12, "Si15": 0.24, "mean of all atoms": 0.04}, "gap_eV": {"r²SCAN+rVV10": 0.58, "HSE06-D3(BJ)": 0.96}, "band_edges_from_the_vacuum_eV": {"r²SCAN+rVV10": {"highest_filled": -5.34, "lowest_empty": -4.76}, "HSE06-D3(BJ)": {"highest_filled": -5.51, "lowest_empty": -4.55}}, "dipole_e_Å": -0.33}, {"state": "the arriving gas", "is": "a molecule of Ge₂H₆", "lengths_Å": {"Ge146–H147": 1.52}, "stiff_vibrations_per_cm": [2136, 2141, 2145, 2146, 2155, 2156], "bonded_neighbours_Å": {"Ge146": "H148 1.52, H149 1.52, H147 1.52, Ge145 2.40", "H147": "Ge146 1.52"}, "loewdin_charges_e": {"Ge146": 0.28, "H147": -0.04, "mean of all atoms": 0.04}, "homo_lumo_gap_eV": {"r²SCAN+rVV10": 6.99, "HSE06-D3(BJ)": 7.16}}, {"state": "the adsorbed complex", "is": "a minimum off the path, the lowest that was found with the gas whole, which may lie at another site", "energy_eV": -0.71, "lengths_Å": {"Ge146–H147": 1.62, "H147–Si15": 1.75, "Ge146–Si15": 3.18}, "stiff_vibrations_per_cm": [1733, 2132, 2137, 2156, 2161, 2168], "bonded_neighbours_Å": {"Si15": "H147 1.75, Si31 2.35, Si27 2.35, Si16 2.41", "Ge146": "H148 1.52, H149 1.53, H147 1.62, Ge145 2.41", "H147": "Ge146 1.62, Si15 1.75"}, "loewdin_charges_e": {"Si15": 0.24, "Ge146": 0.4, "H147": -0.07, "mean of all atoms": 0.04}, "gap_eV": {"r²SCAN+rVV10": 0.6, "HSE06-D3(BJ)": 0.98}, "dipole_e_Å": 0.12}, {"state": "the path's start", "is": "a minimum", "energy_eV": -0.62, "lengths_Å": {"Ge146–Si11": 3.87, "H147–Si15": 3.2, "Ge146–H147": 1.52}, "other_bonds_since_the_reactants": "Si12–H151 formed"}, {"state": "the saddle", "is": "a saddle", "energy_eV": -0.53, "lengths_Å": {"Ge146–Si11": 3.16, "H147–Si15": 1.84, "Ge146–H147": 1.67}, "angles_deg": {"H147–Ge146–Si11": 68, "Ge146–H147–Si15": 151}, "imaginary_wavenumber_per_cm": 81, "stiff_vibrations_per_cm": [1625, 2078, 2086, 2117, 2135], "bonded_neighbours_Å": {"Si11": "Si27 2.34, Si23 2.38, Si12 2.39", "Si15": "H147 1.84, Si27 2.34, Si31 2.37, Si16 2.40", "Ge146": "H148 1.53, H149 1.54, H147 1.67, Ge145 2.42", "H147": "Ge146 1.67, Si15 1.84"}, "loewdin_charges_e": {"Si11": -0.14, "Si15": 0.2, "Ge146": 0.3, "H147": -0.06, "mean of all atoms": 0.04}, "gap_eV": {"r²SCAN+rVV10": 0.61, "HSE06-D3(BJ)": 0.99}, "dipole_e_Å": 0.15, "other_bonds_since_the_reactants": "Si12–H151 formed"}, {"state": "the path's end", "is": "a minimum", "energy_eV": -2.46, "lengths_Å": {"Ge146–Si11": 2.38, "H147–Si15": 1.5, "Ge146–H147": 4.02}, "stiff_vibrations_per_cm": [1585, 2116, 2135, 2136, 2140, 2165], "bonded_neighbours_Å": {"Si11": "Si23 2.35, Si27 2.36, Si12 2.39, Ge146 2.38", "Si15": "H147 1.50, Si27 2.36, Si31 2.37, Si16 2.45", "Ge146": "H149 1.52, H148 1.53, Si11 2.38, Ge145 2.42", "H147": "Si15 1.50"}, "loewdin_charges_e": {"Si11": 0.05, "Si15": 0.15, "Ge146": 0.18, "H147": -0.06, "mean of all atoms": 0.04}, "gap_eV": {"r²SCAN+rVV10": 0.51, "HSE06-D3(BJ)": 0.87}, "dipole_e_Å": 0.21, "other_bonds_since_the_reactants": "Si12–H151 formed"}]}, "structures": {"about": "Positions in Å of the reacting groups and the atoms that hold them, with the vacuum along +z. The slab is periodic in its plane, so two bonded atoms may be printed a cell apart. The minima and saddles are r²SCAN+rVV10's.", "the path's start": "Si11 8.29 7.67 15.28; Si12 10.62 7.70 14.70; Si15 8.69 11.51 14.53; Si16 10.93 11.52 15.24; Si23 7.80 5.87 13.79; Si27 7.79 9.49 13.81; Si31 7.80 13.55 13.81; Ge145 11.03 7.65 17.76; Ge146 9.56 9.41 18.50; H147 8.76 9.97 17.34; H148 8.63 8.77 19.53; H149 10.42 10.48 19.14; H150 10.45 6.24 17.72; H151 11.47 7.91 16.21; H152 12.43 7.64 18.38", "the saddle": "Si11 8.32 7.78 15.11; Si12 10.68 7.74 14.68; Si15 8.63 11.45 14.75; Si16 10.97 11.48 15.27; Si23 7.77 5.86 13.82; Si27 7.80 9.55 13.67; Si31 7.80 13.49 13.88; Ge145 10.57 8.18 17.71; Ge146 8.66 9.65 17.64; H147 8.20 10.52 16.28; H148 7.50 8.98 18.38; H149 9.09 10.89 18.43; H150 10.16 6.73 17.92; H151 11.31 8.07 16.24; H152 11.82 8.54 18.52", "the path's end": "Si11 8.41 7.70 14.90; Si12 10.79 7.71 14.65; Si15 8.49 11.54 15.02; Si16 10.92 11.50 15.33; Si23 7.77 5.77 13.73; Si27 7.79 9.67 13.76; Si31 7.83 13.47 13.82; Ge145 10.59 7.55 17.81; Ge146 8.24 7.62 17.27; H147 7.82 11.50 16.36; H148 7.60 6.35 17.83; H149 7.63 8.84 17.94; H150 11.21 6.22 18.20; H151 11.28 7.74 16.31; H152 11.26 8.71 18.53"}, "notes_on_the_results": {"doubts": ["The program warned of the lowest product in HSE06-D3(BJ) (dispersion reference change)."]}, "run_times": ["relaxations with the learned potential PET-MAD and D3(BJ) (144 atoms): 34 s on 8 vCPUs (AMD EPYC).", "r²SCAN+rVV10 relaxation in our DFT code, with the learned potential PET-MAD choosing the steps, 15 runs (144 to 155 atoms): 44 to 482 s each on 16 vCPUs (AMD EPYC, Intel Xeon).", "r²SCAN+rVV10 single point in our DFT code, with a search for lower electronic states, 17 runs (144 to 152 atoms): 110 to 1,060 s each on 16 vCPUs (AMD EPYC, AMD EPYC 9755, Intel Xeon, Intel Xeon Platinum 8488C).", "search for the step's paths with the learned potential PET-MAD and D3(BJ) (152 atoms): 2,985 s on 16 vCPUs (AMD EPYC).", "r²SCAN+rVV10 relaxation of a molecule in our DFT code, with the learned potential PET-MAD choosing the steps (8 atoms): 21 s on 8 vCPUs (AMD EPYC).", "r²SCAN+rVV10 single point of a molecule in our DFT code, with a search for lower electronic states (8 atoms): 20 s on 8 vCPUs (AMD EPYC).", "r²SCAN+rVV10 search for saddles and their ends in our DFT code, with the learned potential PET-MAD choosing the steps (152 atoms): 1,408 s on 16 vCPUs (AMD EPYC).", "search for the lowest product with the learned potential PET-MAD and D3(BJ) (152 atoms): 310 s on 16 vCPUs (Intel Xeon).", "rev-vdW-DF2 single point in our DFT code, with a search for lower electronic states, 2 runs (144 to 152 atoms): 59 to 315 s each on 16 vCPUs (AMD EPYC, AMD EPYC 9755).", "RPBE single point in our DFT code, with a search for lower electronic states, 2 runs (144 to 152 atoms): 51 to 250 s each on 16 vCPUs (AMD EPYC, Intel Xeon Platinum 8488C).", "HSE06-D3(BJ) single point in our DFT code, with a search for lower electronic states (152 atoms): 28 s on one H100.", "rev-vdW-DF2 single point of a molecule in our DFT code, with a search for lower electronic states (8 atoms): 14 s on 8 vCPUs (AMD EPYC).", "RPBE single point of a molecule in our DFT code, with a search for lower electronic states (8 atoms): 6 s on 8 vCPUs (AMD EPYC).", "HSE06-D3(BJ) single point of a molecule in our DFT code, with a search for lower electronic states (8 atoms): 18 s on 8 vCPUs (AMD EPYC).", "HSE06-D3(BJ) single point in our DFT code, with a search for lower electronic states (144 atoms): 22 s on one H200.", "rev-vdW-DF2 single points on 3 structures in our DFT code, with a search for lower electronic states (152 atoms): 573 s on 16 vCPUs (Intel Xeon).", "RPBE single points on 3 structures in our DFT code, with a search for lower electronic states (152 atoms): 185 s on 16 vCPUs (AMD EPYC).", "HSE06-D3(BJ) single points on 3 structures in our DFT code, with a search for lower electronic states (152 atoms): 57 s on one H200.", "r²SCAN+rVV10 force constants by finite differences in our DFT code, 4 runs (144 to 152 atoms): 400 to 1,666 s each on 16 vCPUs (AMD EPYC, Intel Xeon).", "r²SCAN+rVV10 force constants by finite differences in our DFT code (8 atoms): 106 s on 8 vCPUs (AMD EPYC)."]}